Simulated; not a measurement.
{"formula": "CaLaRhCu", "space_group": "Amm2", "property": "electric field gradients and quadrupole couplings", "method": {"name": "r²SCAN", "program": "dft", "known_error": "In our tests on 74 crystals, 83 quadrupole couplings of various elements lay typically 10% from the measured ones, and within 25% four times in five, though small ones can be far off."}, "notes": ["The gradients are for atoms at rest. Vzz is the tensor's principal value of largest size. A coupling is the size of eQVzz/h, for the isotope's tabulated quadrupole moment Q (Stone, IAEA, INDC(NDS)-0833, 2021)."], "caution": "Some of these results are doubtful; see the notes after them.", "structure": {"cell": {"a": 4.602, "b": 4.025, "c": 10.301}, "sites": [["Ca", "2a", 0, 0, 0], ["La", "2b", 0.5, 0, 0.2773], ["Rh", "2b", 0.5, 0, 0.5854], ["Cu", "2a", 0, 0, 0.7052]], "relaxed_in": "r²SCAN", "starting_structure": "a calculated one from the Alexandria database"}, "values": {"sites": {"Ca": {"Vzz_1e21_V_per_m2": -1.11, "asymmetry": 0.22, "isotope": "43Ca", "quadrupole_coupling_size_MHz": 1.1, "highest_NQR_line_MHz": 0.234}, "La": {"Vzz_1e21_V_per_m2": -3.28, "asymmetry": 0.06, "isotope": "139La", "quadrupole_coupling_size_MHz": 16.4, "highest_NQR_line_MHz": 3.5}, "Rh": {"Vzz_1e21_V_per_m2": -10.2, "asymmetry": 0.06}, "Cu": {"Vzz_1e21_V_per_m2": 4.55, "asymmetry": 0.99, "isotope": "63Cu", "quadrupole_coupling_size_MHz": 24.2, "highest_NQR_line_MHz": 13.9}}}, "ground_state": {"method": "r²SCAN", "program": "dft", "energy_above_hull_meV_per_atom": 74, "magnetic_order": "none"}, "notes_on_the_results": {"notes": ["By Löwdin's projections, Cu's d orbitals hold 9.73 electrons, and dxy + dx²−y² − (dxz + dyz)/2 − dz² is −0.01, with z along the axis of Vzz. These counts move charge from anions to cations, so they compare only between sites with like neighbours, and to about 0.03 electron. A positive imbalance makes Vzz more positive, but uneven p orbitals, which aren't counted, often outweigh it.", "At Ca, La and Rh, a coarser mesh of k-points may change the gradient by up to a quarter, or by 0.04 × 10²¹ V/m² where it is small.", "Where the asymmetry is near 1, Vzz's sign and axis say little.", "The remaining notes are on the crystal's structure and ground state.", "Another structure of this formula, one from Alexandria in space group Amm2 too but with its atoms arranged differently, lies 45 meV per atom below the crystal."]}, "run_times": {"this_property": ["r²SCAN single point with electric field gradients, 2 runs (4 atoms): 30 s (4,320 k-points) and 1.9 min (10,368 k-points) on 16 vCPUs (Intel Xeon).", "r²SCAN single point (4 atoms, 2,352 k-points): 2.2 min on 4 vCPUs (Intel Xeon).", "Together these used 48 vCPU-minutes."]}}